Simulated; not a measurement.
{"formula": "Li2SrOs2O7", "space_group": "I4/mmm", "property": "orbital make-up of the electronic states", "method": {"name": "r²SCAN, with Löwdin's projections of the states", "program": "our DFT code", "known_error": "In our tests on 61 crystals, our DFT code and VASP agreed within 0.05 eV on a centre and 1 point on a share nine times in ten, but another choice of orbitals often changes a share by 10 to 60% of itself, and typically moves a centre by 0.1 eV, or by 0.3 for an early metal's d and 0.7 for a metal's p."}, "notes": ["Our DFT code projects the states on free atoms' orbitals, made orthogonal by Löwdin's method, and our own script averages over energy, so counts and shares are approximate.", "A shell's centre is the mean energy of the middle 80% of its filled states, over all its element's atoms, and its marks are the means around their 10% and 90% points. Its count includes its share of the bonds, so a formally empty shell has one too.", "What a shell has below the lowest energy that is counted, as in the 2s bands of N, O and F, is left out, so its count can be short.", "Energies are from the valence-band top, and states are counted down to −12 eV. A shell may have gaps between its marks, so its centre is a mean and needn't be a level. Weight in a distant band can pull a mark far out, and the centre too.", "The shares of the highest filled and the lowest empty state are means over any states that are degenerate with them. Those within 0.3 eV can differ, since a flatter band nearby can outweigh that state.", "The rest of the states lies in shells that aren't named, such as most elements' outer s, or in no orbital, as between the atoms. Most metals' empty p shells aren't projected on, so their neighbours' counts and shares take in part of that weight.", "The empty d shell of Sr is projected on for the shares, and not for the counts.", "The d shell of Sr is wide enough to take in part of the neighbours' states, so its weight in the filled states can be too high.", "These states are calculated without spin–orbit coupling, which would split Os 5d.", "The remaining notes are on the crystal's structure and ground state.", "With spin–orbit coupling a gap in r²SCAN is usually too narrow, so it needn't be nearer the real one than the gap without.", "The magnetic orders were compared without spin–orbit coupling, which is strong on Os, and can change which is lowest.", "r²SCAN can choose the wrong magnetic order, or give one to a crystal that really has none."], "caution": "The crystal's structure or ground state is in some doubt; see the notes after the results.", "structure": {"cell": {"a": 3.859, "c": 17.935}, "sites": [["Li", "4d", 0, 0.5, 0.25], ["Sr", "2a", 0, 0, 0], ["Os", "4e", 0, 0, 0.3856], ["O", "2b", 0, 0, 0.5], ["O", "4e", 0, 0, 0.281], ["O", "8g", 0, 0.5, 0.108]], "relaxed_in": "r²SCAN", "starting_structure": "a calculated one, made by putting other elements into a structure from the Materials Project or the Crystallography Open Database and relaxing it with the learned potential PET-OMat"}, "values": {"filled_shells": {"Os 5d": {"electrons_per_atom": 5.3, "centre_eV": -4.97, "lower_mark_eV": -8.1, "upper_mark_eV": -0.5}, "O 2p": {"electrons_per_atom": 5.0, "centre_eV": -4.36, "lower_mark_eV": -7.6, "upper_mark_eV": -1.7}}, "shares_within_0.3_eV_of_the_valence_band_top_percent": {"O 2p": 52, "Os 5d": 45, "Sr 4d": 1, "the rest": 2}, "shares_within_0.3_eV_of_the_conduction_band_bottom_percent": {"Os 5d": 64, "O 2p": 31, "Sr 4d": 2, "the rest": 4}, "shares_of_the_highest_filled_state_percent": {"O 2p": 52, "Os 5d": 46, "Sr 4d": 1, "the rest": 1}, "shares_of_the_lowest_empty_state_percent": {"Os 5d": 66, "O 2p": 29, "Sr 4d": 2, "the rest": 4}}, "ground_state": {"method": "r²SCAN", "program": "our DFT code", "energy_above_hull_meV_per_atom": 32, "magnetic_order": "antiferromagnetic"}, "notes_on_the_results": {"notes": ["The remaining notes are on the crystal's structure and ground state.", "Without a U, the gap in r²SCAN of a compound with moments on an open d shell can be several times too narrow."]}, "run_times": {"this_property": ["Our DFT code, r²SCAN single point with density of states, 2 runs (24 atoms, 6×6×6 k-mesh, 1,210-point k-mesh for the density of states, spin-polarised): 1.7 to 3.4 min each on 16 vCPUs (Intel Xeon).", "Of these, the runs added for the analysis of the shells (methods run: r²SCAN) used 28 vCPU-minutes.", "Of these, the runs added for the analysis of the band edges (methods run: r²SCAN) used 54 vCPU-minutes.", "A calculation may also rest on runs that weren't added for it."]}}